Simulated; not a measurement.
{"formula": "VGe2", "space_group": "P6_222", "property": "phonon-limited electrical resistivity", "method": {"name": "An attempt at harmonic phonons and their coupling to each spin's electrons by linear response in PBEsol, without spin–orbit coupling", "program": "dft", "known_error": "It leaves out magnons and disorder of the spins, and in our tests it gave 0.24 to 0.79 times the measured resistivities of seven magnets that are ordered at 300 K, and Fe's current a polarisation of 21%, against 77% measured in a film (arXiv:2412.20531)."}, "notes": ["It's in PBEsol since the DFT code's linear response in r²SCAN doesn't take magnets."], "caution": "The crystal's structure or ground state is in some doubt; see the notes after the results.", "structure": {"cell": {"a": 4.775, "c": 6.582}, "sites": [["V", "3c", 0.5, 0, 0], ["Ge", "6i", 0.1662, 0.3324, 0]], "relaxed_in": "r²SCAN", "starting_structure": "a calculated one from the Materials Project"}, "values": {"resistivity_300K_microohm_cm": null}, "ground_state": {"method": "r²SCAN", "program": "dft", "energy_above_hull_meV_per_atom": 95, "magnetic_order": "ferromagnetic"}, "notes_on_the_results": {"notes": ["No value is given. PBEsol loses its moments, so the response would be of another state than the ground state's. Either state may be the real one.", "The remaining notes are on the crystal's structure and ground state.", "Learned potentials relaxed some other structures of this formula and put them higher, and DFT didn't calculate them, so one may still be lower.", "DFT often gives a metal weak moments that the real one lacks, so this one's may not be real."]}, "run_times": {"this_property": ["PBEsol single point, 3 runs (9 atoms): from 9 s (100 k-points, spin-polarised) to 28 s (968 k-points, spin-polarised) on 4 vCPUs (AMD EPYC), summing to 52 s.", "PBEsol relaxation (9 atoms, 384 k-points, 5 steps): 13 s on 4 vCPUs (AMD EPYC).", "Together these used 4.3 vCPU-minutes."]}}